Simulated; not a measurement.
{"formula": "FeIr5", "space_group": "Cm", "property": "orbital make-up of the electronic states", "method": {"name": "r²SCAN, with Löwdin's projections of the states", "program": "our DFT code", "known_error": "In our tests on 61 crystals, our DFT code and VASP agreed within 0.05 eV on a centre and 1 point on a share nine times in ten, but another choice of orbitals often changes a share by 10 to 60% of itself, and typically moves a centre by 0.1 eV, or by 0.3 for an early metal's d and 0.7 for a metal's p."}, "notes": ["Our DFT code projects the states on free atoms' orbitals, made orthogonal by Löwdin's method, and our own script averages over energy, so counts and shares are approximate.", "A shell's centre is the mean energy of the middle 80% of its filled states, over all its element's atoms, and its marks are the means around their 10% and 90% points. Its count includes its share of the bonds, so a formally empty shell has one too.", "Energies are from the Fermi level, and states are counted down to −12 eV. A shell may have gaps between its marks, so its centre is a mean and needn't be a level. Weight in a distant band can pull a mark far out, and the centre too.", "Densities of states are of both spins, and are converged to about 5%, except beside narrow peaks and in dips. Those at the Fermi level are averaged over about 0.1 eV, so beside a steep edge they take in its tail.", "The rest of the states lies in shells that aren't named, such as most elements' outer s, or in no orbital, as between the atoms. Most metals' empty p shells aren't projected on, so their neighbours' counts and shares take in part of that weight.", "These states are calculated without spin–orbit coupling, which would split Ir 5d.", "The remaining notes are on the crystal's structure and ground state.", "r²SCAN puts the magnetic metals Cr, Fe and Co too low in energy beside many of their compounds, so one that has been made can seem unstable, most of all where that element is among its competing phases.", "r²SCAN can give a metal moments that are too large, or that the real one lacks, and can choose the wrong order."], "caution": "The crystal's structure or ground state is in some doubt; see the notes after the results.", "values": {"filled_shells": {"Fe 3d": {"electrons_per_atom": 6.5, "centre_eV": -3.48, "lower_mark_eV": -5.8, "upper_mark_eV": -0.9}, "Ir 5d": {"electrons_per_atom": 7.9, "centre_eV": -3.94, "lower_mark_eV": -6.9, "upper_mark_eV": -0.9}}, "states_at_the_fermi_level_per_eV_per_atom": 0.91, "mean_states_per_eV_per_atom_in_ranges_from_the_fermi_level": {"−1.5 to 0 eV": 0.85, "−0.3 to 0 eV": 0.95, "0 to 0.3 eV": 0.88, "0 to 1.5 eV": 1.07}, "shares_at_the_fermi_level_percent": {"Ir 5d": 83, "Fe 3d": 10, "the rest": 6}, "states_at_the_fermi_level_per_eV_per_atom_of_its_element": {"Fe 3d": 0.57, "Ir 5d": 0.91}}, "structure": {"cell": {"a": 9.837, "b": 2.72, "c": 6.476, "beta": 104.68}, "sites": [["Fe", "2a", 0, 0, 0], ["Ir", "2a", 0.0553, 0, 0.6143], ["Ir", "2a", 0.3342, 0, 0.6754], ["Ir", "2a", 0.3894, 0, 0.2767], ["Ir", "2a", 0.6658, 0, 0.3317], ["Ir", "2a", 0.7234, 0, 0.9509]], "relaxed_in": "r²SCAN", "starting_structure": "a calculated one from the Alexandria database"}, "ground_state": {"method": "r²SCAN", "program": "our DFT code", "energy_above_hull_meV_per_atom": 54, "magnetic_order": "antiferromagnetic"}, "notes_on_the_results": {"notes": ["Within 1.5 eV of the Fermi level the density of states, per eV and atom and averaged over about 0.1 eV, is highest (1.25) at +1.40 eV. Within 1.5 eV of the Fermi level it is lowest (0.71) at −1.15 eV.", "The remaining notes are on the crystal's structure and ground state.", "Another structure of this formula, one from Alexandria in space group Cmmm, lies 32 meV per atom below the crystal."]}, "run_times": {"this_property": ["Our DFT code, r²SCAN single point with density of states (12 atoms, 312 k-points, 1,848-point k-mesh for the density of states, spin-polarised): 2.0 min on 16 vCPUs (AMD EPYC)."]}}